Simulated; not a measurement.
{"formula": "BiOCl", "space_group": "P4/nmm", "property": "the optical frequencies, with the atoms that move in each", "method": {"name": "lattice dynamics at Γ, starting from the crystal as relaxed in HSE06", "program": "our DFT code", "run_in": "HSE06", "as_run": ["Our DFT code calculated the vibrations at Γ by perturbation theory in HSE06, for the relaxed crystal."], "in_general": "The harmonic frequencies at the zone centre of the primitive cell are calculated in the ground state's own method and magnetic order, for a metal or an insulator. They leave out the longitudinal shift, anharmonicity and the rest of the zone, so they can't show that a crystal is stable. Against 15 or more crystals' measurements, r²SCAN's and HSE06's highest frequency was typically 2 or 3% off, more if soft. Our DFT code gives the force constants, or VASP the forces on displaced atoms, from which our own scripts take them. The scripts impose the crystal's symmetry and the acoustic sum rule, and find the modes."}, "notes": ["Our DFT code calculated the vibrations at Γ by perturbation theory in HSE06, for the relaxed crystal."], "values": {"lowest_optical_vibration_at_Γ_in_cm⁻¹": 62, "highest_vibration_at_Γ_without_the_longitudinal_shift_in_cm⁻¹": 508}, "structure": {"origin_choice": 2, "cell": {"a": 3.869, "c": 7.963}, "sites": [["Bi", "2c", 0.25, 0.25, 0.1574], ["O", "2a", 0.75, 0.25, 0], ["Cl", "2c", 0.25, 0.25, 0.6699]], "relaxed_in": "HSE06", "starting_structure": "a measured one from the Crystallography Open Database"}, "notes_on_the_results": {"notes": ["Optical vibrations at Γ in cm⁻¹, each with the element that has the largest share of its kinetic energy: 62 (×2, 98% Bi), 69 (×2, 78% Cl), 118 (×2, 97% Cl), 140 (60% Bi), 141 (85% Cl), 194 (60% Cl), 283 (×2, 90% O), 401 (100% O), 454 (×2, 100% O), 508 (94% O). In a polar crystal these are the transverse frequencies.", "Each element's frequency in cm⁻¹, if one of its atoms moved in every primitive cell, all in step, with the other atoms held, as a root mean square over sites and directions: Bi 97, O 399 and Cl 129. That leaves out the forces between an atom and its own copies, the nearest 3.9 Å away, so an atom that moved alone could be far faster. The root mean square of all the frequencies at Γ, with the three acoustic ones as zero, is 249 cm⁻¹."]}, "run_times": {"this_calculation": ["Our DFT code, HSE06 DFPT Γ-point phonons with their ground state (6 atoms, 72 k-points): 95 s on 16 vCPUs (AMD EPYC)."]}}